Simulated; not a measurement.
{"formula": "CdCr2S4", "space_group": "Fd-3m", "property": "sound speeds, the Debye temperature, and rough estimates of the thermal conductivity", "method": {"name": "Christoffel's equation for sound, starting from the crystal as relaxed in vdW-DF-cx", "program": "VASP 6.6.1", "run_in": "vdW-DF-cx", "by_quantity": ["Debye temperature, longitudinal speed of sound, transverse speed of sound: vdW-DF-cx, from the elastic constants"], "in_general": "The elastic constants, from strained cells in the ground state's own method, give the speeds and the Debye temperature. Cahill's model gives the conductivity of a glass, and Slack's formula a rough one for the crystal, with no scattering calculated and the anharmonicity guessed from Poisson's ratio. In our test on 51 measured crystals, with r²SCAN's elastic constants, Slack's was typically off by a factor of 2.6, either way. The ground state's own program gives the stresses. Our own scripts fit the elastic constants to them, and apply the published formulas."}, "values": {"longitudinal_sound_speed_of_a_polycrystal_in_km/s": 5.48, "shear_sound_speed_of_a_polycrystal_in_km/s": 2.64, "Debye_mean_of_the_sound_speeds_in_km/s": 2.94, "highest_sound_speed_in_any_direction_in_km/s": 5.77, "lowest_sound_speed_in_any_direction_in_km/s": 2.11, "acoustic_impedance_of_a_polycrystal_in_MRayl": 23.7, "Debye_temperature_from_the_elastic_constants_in_K": 328, "least_lattice_thermal_conductivity_at_300_K_by_Cahill's_model_in_W/(m_K)": 0.76, "lattice_thermal_conductivity_at_300_K_by_Slack's_formula_in_W/(m_K)": 1.8}, "structure": {"origin_choice": 2, "cell": {"a": 10.196}, "sites": [["Cd", "8a", 0.125, 0.125, 0.125], ["Cr", "16d", 0.5, 0.5, 0.5], ["S", "32e", 0.2656, 0.2656, 0.2656]], "relaxed_in": "vdW-DF-cx", "starting_structure": "a measured one from the Crystallography Open Database"}, "notes_on_the_results": {"notes": ["Sound, from the elastic constants by VASP's vdW-DF-cx: in a polycrystal 5.48 km/s lengthwise and 2.64 in shear, from a bulk modulus of 89.8 GPa, a shear modulus of 30.0 GPa and a density of 4.32 g/cm³. Its acoustic impedance is 23.7 MRayl.", "The three waves' speeds in km/s are 5.17, 3.06 and 3.06 along a. Over all directions they range from 2.11 to 5.77.", "Debye temperature: 328 K, from a mean speed of 2.94 km/s, which is over the single crystal's directions and weights the slowest waves most.", "Cahill's model gives 0.76 W/(m K) at 300 K for the conductivity that its lattice would have as a glass, which is roughly the least that it could have.", "Slack's formula gives 1.8 W/(m K) at 300 K, for 14 atoms in the primitive cell and a Grüneisen parameter of 2.13, which is only guessed from Poisson's ratio, 0.35. No scattering of phonons was calculated."]}, "run_times": {"this_calculation": ["The learned potential PET-OMat, finite-difference Hessian to precondition DFT's relaxation, 3 runs (14 atoms): 10 to 11 s each on 4 vCPUs (AMD EPYC), summing to 32 s.", "VASP, vdW-DF-cx relaxation in a fixed cell for the elastic constants, 3 runs (14 atoms, 8×8×8 k-mesh, spin-polarised): from 3.7 min (1 step) to 27 min (3 steps) on 16 vCPUs (AMD EPYC), summing to 51 min.", "Together these used 14 vCPU-hours."]}}